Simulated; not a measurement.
{"material": "amorphous SiO₂/largely crystalline HfO₂ with an oxide layer of 75% V and 25% Zr", "family": "dipole layers between amorphous silica and largely crystalline hafnia", "design": {"dopant": "Zr", "codopant": "V", "share": 75}, "added_cations_1e14_per_cm2": {"V": 5.44, "Zr": 1.81}, "method": "Learned potentials made this structure. NEP89 quenched the two films, and PET-MAD relaxed them, and then, with every mass set to 25 u, melted the middle of the stack at 5000 K, held it at 3200 K for 4.5 ps, cooled it to 1400 K in 9 ps and then to 100 K, and relaxed it. r²SCAN at 500 eV (PAW, Γ point, dipole correction) then relaxed it for up to 12 steps, towards 0.12 eV/Å. Atoms tagged 0 stayed where the potentials put them, and those tagged 2 moved as one body. The undoped stacks' and crystalline oxides' values were calculated beforehand in the DFT code, with the same PAW files. A threshold shift is the vacuum step of a blank, which is the same stack with a layer of HfO₂, less this stack's.", "check_against_measurements": "This method missed its check: for six elements, differences between mean shifts were 0.32 V off, where 0.25 was allowed and predicting no change gives 0.44. That supports a large change's direction, and not its size. The other quantities are unchecked. No measured shift was compared for V. No measured shift was compared for Zr.", "limits": "There is no silicon channel, gate metal or fixed charge, and the layer was put at the interface by hand. The potentials have no explicit long-range electrostatics. PET-MAD's energies favour large dipoles more than r²SCAN's do, so it probably exaggerates differences between layers. The slab's free faces can set its gap. The melt's height is fixed by an assumed volume for each oxide, which the added thickness mostly repeats.", "note": "This is one small glass. Its step scatters from glass to glass by 0.6 to 1.2 V, depending on the layer, so only the mean of many is a prediction. A state's shares are as the DFT code divides it among the atoms, and another division would give other shares.", "zero_of_the_shifts": "The blank only adds HfO₂ to HfO₂, which should shift nothing, yet its vacuum step lies 0.26 ± 0.05 V from that of the stack with no layer, for an unknown cause. So the zero of these shifts is unsure by about that much, and those from the blank were mostly more negative than the measured ones. This layer's mean shift is negative from the blank and positive from the stack with no layer, so the calculation doesn't show which way it moves a threshold.", "threshold_shift_of_all_cells_V": {"mean": -0.141, "standard_error": 0.065, "cells": 125, "mean_from_the_stack_with_no_layer": 0.126}, "r2SCAN": {"vacuum_step_hafnia_less_silica_eV": -1.188, "slab_gap_eV": 2.414, "highest_filled_state_shares": {"O": 0.96, "Si": 0.0, "Hf": 0.04, "V": 0.0, "Zr": 0.0}, "lowest_empty_state_shares": {"O": 0.27, "Si": 0.0, "Hf": 0.03, "V": 0.69, "Zr": 0.0}, "threshold_shift_V": -0.305, "largest_force_left_eV_per_angstrom": 0.102, "dopants": {"V": {"effective_coordination_number": 3.88, "oxygen_bond_angstrom": 1.718, "share_of_its_oxygens_on_Si": 0.12, "share_of_its_oxygens_on_Hf": 0.71}, "Zr": {"effective_coordination_number": 5.35, "oxygen_bond_angstrom": 2.091, "share_of_its_oxygens_on_Si": 0.0, "share_of_its_oxygens_on_Hf": 0.92}}, "Si_O_Si_bridges": 46, "oxygens_on_one_Si": 4, "O_O_bonds": 0}, "HSE06_on_that_structure": {"vacuum_step_hafnia_less_silica_eV": -1.272, "slab_gap_eV": 3.579}, "structure_from_the_learned_potentials": {"cell_angstrom": [10.5, 10.5, 30.0], "elements": "O Si Si O O Si Si O O Si O O Si O O O O O Si O O O O O O O O O Si O O Si O O O Si Si O O O Si O O O Si O O Si O O Si Si Si O Si O O O O Si O O Si Si Si O Si Si O O O O Hf Hf O Hf Hf O O O Hf Hf O O O O O O O O O O Hf O O O Hf Hf Hf O O O O O O Hf O Hf O O O O O O O O O Hf Hf Hf O O O Hf O O O Hf O O Hf Hf Hf O O Hf O O Hf O O Hf O Hf V V V Zr V O V O O O O O O O O O O O O O V O Zr O O O O", "tags": "100010111110100100110000101010101110111100001000010111000110101000100110121112112212122212122221121221112221121211222221211111121211212222111122111111111111111111111111111", "positions_angstrom": [[10.218, 0.093, 10.098], [2.773, 7.508, 6.246], [5.548, 6.995, 7.05], [3.584, 1.217, 7.991], [2.852, 0.888, 10.538], [3.217, 6.475, 8.756], [10.357, 5.011, 10.753], [2.872, 2.754, 12.35], [4.887, 10.002, 9.774], [6.275, 9.844, 10.619], [8.139, 2.413, 9.601], [2.497, 7.604, 7.845], [2.481, 1.187, 12.105], [8.548, 8.969, 6.088], [0.393, 4.509, 6.824], [10.183, 9.016, 12.206], [6.854, 7.806, 7.562], [10.115, 5.268, 9.188], [4.1, 0.909, 9.505], [4.453, 7.692, 12.612], [9.142, 8.653, 8.658], [6.147, 5.694, 6.288], [2.276, 0.732, 5.858], [8.913, 0.657, 7.625], [1.293, 4.299, 10.946], [10.33, 0.14, 5.481], [0.882, 0.972, 12.262], [8.212, 4.478, 7.532], [10.158, 0.071, 11.732], [4.796, 1.503, 5.708], [9.152, 4.104, 11.319], [2.027, 4.667, 6.778], [3.141, 6.815, 10.326], [8.826, 0.634, 12.396], [5.181, 2.056, 9.935], [0.05, 9.358, 9.079], [5.29, 3.659, 9.703], [3.202, 0.292, 13.217], [6.586, 8.276, 10.981], [1.902, 7.734, 12.39], [6.69, 4.342, 6.989], [7.545, 0.778, 5.365], [4.416, 7.71, 6.094], [2.776, 3.269, 6.368], [7.345, 1.084, 12.806], [5.593, 3.934, 8.131], [2.401, 5.958, 5.81], [9.656, 5.201, 7.64], [9.346, 6.672, 7.029], [6.231, 0.187, 12.025], [8.824, 0.057, 6.093], [2.799, 4.128, 11.526], [0.543, 7.843, 11.528], [0.85, 8.279, 9.988], [1.202, 10.078, 6.186], [2.55, 5.073, 8.266], [4.798, 6.534, 8.41], [10.29, 6.417, 11.546], [3.9, 4.195, 10.317], [6.364, 1.635, 6.122], [6.564, 4.296, 10.483], [6.475, 1.238, 7.704], [7.802, 3.337, 10.92], [3.366, 1.736, 6.475], [7.773, 1.135, 8.687], [0.888, 9.844, 7.776], [3.205, 6.908, 11.948], [8.456, 7.984, 7.354], [6.737, 3.186, 5.877], [3.157, 5.38, 12.493], [7.455, 10.437, 9.715], [1.851, 8.677, 5.592], [4.564, 3.327, 20.381], [4.582, 2.234, 24.21], [5.338, 4.28, 15.11], [6.4, 5.776, 19.178], [1.081, 5.741, 20.105], [2.831, 1.085, 24.634], [4.981, 4.406, 18.634], [8.983, 1.813, 16.395], [2.829, 10.151, 23.106], [6.334, 10.149, 23.104], [2.359, 7.222, 20.748], [4.581, 3.486, 22.628], [8.191, 8.494, 16.256], [6.334, 8.777, 24.574], [9.832, 8.776, 24.586], [8.092, 8.738, 22.623], [2.678, 2.632, 17.675], [2.829, 6.338, 24.635], [6.104, 9.9, 20.895], [4.582, 0.762, 22.819], [9.829, 4.896, 23.11], [8.081, 6.014, 22.815], [6.332, 1.084, 24.633], [2.858, 9.922, 20.954], [9.299, 7.727, 17.736], [4.581, 7.484, 24.206], [3.768, 0.066, 15.115], [1.073, 8.738, 22.623], [8.084, 3.488, 22.626], [9.944, 9.951, 20.954], [0.972, 0.987, 19.303], [9.854, 2.095, 20.891], [1.08, 0.765, 22.817], [2.828, 4.897, 23.113], [4.58, 6.011, 22.82], [1.258, 2.749, 20.671], [6.176, 6.457, 16.302], [6.333, 3.526, 24.581], [3.089, 1.969, 20.417], [8.083, 0.765, 22.814], [4.599, 1.717, 15.622], [6.432, 4.789, 20.928], [1.08, 3.487, 22.63], [2.827, 8.777, 24.574], [6.331, 6.336, 24.633], [8.083, 2.232, 24.208], [6.331, 4.898, 23.11], [8.863, 4.02, 16.946], [4.582, 8.736, 22.623], [2.691, 4.496, 20.941], [4.749, 9.757, 18.746], [6.276, 0.646, 19.308], [7.368, 7.49, 18.555], [8.226, 1.398, 19.288], [9.95, 4.761, 20.997], [8.083, 7.484, 24.206], [9.39, 5.835, 17.321], [9.827, 3.524, 24.584], [4.571, 3.242, 16.842], [1.19, 8.776, 20.483], [1.078, 7.485, 24.207], [10.46, 7.394, 19.585], [9.828, 6.332, 24.635], [9.832, 10.146, 23.108], [9.831, 1.081, 24.635], [1.079, 6.013, 22.819], [4.469, 8.676, 20.507], [0.585, 7.973, 16.672], [5.174, 9.32, 15.525], [8.187, 3.217, 20.547], [2.831, 3.527, 24.586], [1.08, 2.231, 24.212], [2.035, 7.639, 17.445], [6.22, 7.612, 12.604], [9.778, 0.508, 19.582], [2.976, 0.564, 18.528], [6.508, 5.421, 14.962], [2.585, 0.136, 16.676], [7.405, 1.408, 16.161], [6.832, 8.599, 13.657], [6.296, 2.25, 20.637], [7.968, 4.224, 18.808], [7.155, 1.092, 14.427], [6.903, 0.153, 17.319], [7.238, 2.592, 12.236], [8.008, 4.651, 15.257], [9.603, 9.803, 18.45], [2.201, 8.972, 18.679], [6.584, 6.008, 13.274], [0.933, 3.889, 19.074], [6.773, 2.868, 16.801], [3.038, 4.586, 16.313], [1.768, 4.127, 17.327], [4.995, 6.978, 19.763], [6.381, 8.512, 16.822], [4.804, 1.83, 18.573], [1.842, 5.937, 18.142], [3.241, 7.658, 16.404], [0.384, 3.788, 16.435]]}, "structure_after_r2SCAN": {"cell_angstrom": [10.5, 10.5, 30.0], "elements": "O Si Si O O Si Si O O Si O O Si O O O O O Si O O O O O O O O O Si O O Si O O O Si Si O O O Si O O O Si O O Si O O Si Si Si O Si O O O O Si O O Si Si Si O Si Si O O O O Hf Hf O Hf Hf O O O Hf Hf O O O O O O O O O O Hf O O O Hf Hf Hf O O O O O O Hf O Hf O O O O O O O O O Hf Hf Hf O O O Hf O O O Hf O O Hf Hf Hf O O Hf O O Hf O O Hf O Hf V V V Zr V O V O O O O O O O O O O O O O V O Zr O O O O", "tags": "100010111110100100110000101010101110111100001000010111000110101000100110121112112212122212122221121221112221121211222221211111121211212222111122111111111111111111111111111", "positions_angstrom": [[10.235, 0.102, 10.075], [2.773, 7.508, 6.246], [5.548, 6.995, 7.05], [3.584, 1.217, 7.991], [2.81, 0.915, 10.47], [3.217, 6.475, 8.756], [10.353, 5.007, 10.754], [2.882, 2.73, 12.34], [4.855, 9.985, 9.716], [6.249, 9.786, 10.53], [8.154, 2.406, 9.596], [2.497, 7.604, 7.845], [2.466, 1.183, 12.041], [8.548, 8.969, 6.088], [0.393, 4.509, 6.824], [10.221, 9.031, 12.209], [6.854, 7.806, 7.562], [10.115, 5.268, 9.188], [4.092, 0.909, 9.491], [4.511, 7.622, 12.565], [9.142, 8.653, 8.658], [6.147, 5.694, 6.288], [2.276, 0.732, 5.858], [8.913, 0.657, 7.625], [1.282, 4.281, 10.95], [10.33, 0.14, 5.481], [0.866, 1.011, 12.235], [8.212, 4.478, 7.532], [10.175, 0.074, 11.703], [4.796, 1.503, 5.708], [9.136, 4.107, 11.322], [2.027, 4.667, 6.778], [3.134, 6.794, 10.327], [8.812, 0.63, 12.286], [5.18, 2.043, 9.936], [0.05, 9.358, 9.079], [5.281, 3.647, 9.696], [3.197, 0.191, 13.046], [6.542, 8.199, 10.803], [1.928, 7.728, 12.39], [6.69, 4.342, 6.989], [7.545, 0.778, 5.365], [4.416, 7.71, 6.094], [2.776, 3.269, 6.368], [7.322, 1.019, 12.689], [5.593, 3.934, 8.131], [2.401, 5.958, 5.81], [9.656, 5.201, 7.64], [9.346, 6.672, 7.029], [6.216, 0.079, 11.962], [8.824, 0.057, 6.093], [2.792, 4.109, 11.524], [0.563, 7.843, 11.531], [0.858, 8.283, 9.99], [1.202, 10.078, 6.186], [2.55, 5.073, 8.266], [4.798, 6.534, 8.41], [10.303, 6.418, 11.545], [3.893, 4.183, 10.315], [6.364, 1.635, 6.122], [6.566, 4.288, 10.452], [6.475, 1.238, 7.704], [7.795, 3.332, 10.902], [3.366, 1.736, 6.475], [7.773, 1.135, 8.687], [0.888, 9.844, 7.776], [3.214, 6.875, 11.946], [8.456, 7.984, 7.354], [6.737, 3.186, 5.877], [3.142, 5.356, 12.499], [7.447, 10.417, 9.684], [1.851, 8.677, 5.592], [4.6, 3.13, 20.049], [4.614, 2.029, 23.876], [5.419, 4.021, 14.786], [6.469, 5.575, 18.859], [1.129, 5.548, 19.758], [2.863, 0.881, 24.3], [5.056, 4.224, 18.303], [9.07, 1.625, 16.2], [2.861, 9.947, 22.773], [6.366, 9.945, 22.771], [2.404, 7.034, 20.425], [4.614, 3.282, 22.295], [8.328, 8.345, 15.9], [6.366, 8.572, 24.241], [9.864, 8.571, 24.253], [8.125, 8.534, 22.29], [2.737, 2.487, 17.404], [2.862, 6.133, 24.302], [6.14, 9.678, 20.584], [4.614, 0.558, 22.486], [9.861, 4.691, 22.777], [8.113, 5.81, 22.482], [6.365, 0.88, 24.3], [2.871, 9.736, 20.608], [9.396, 7.542, 17.377], [4.613, 7.28, 23.873], [3.792, -0.163, 14.898], [1.106, 8.534, 22.29], [8.116, 3.284, 22.293], [9.976, 9.757, 20.625], [0.996, 0.824, 18.98], [9.884, 1.896, 20.576], [1.113, 0.561, 22.484], [2.86, 4.693, 22.78], [4.612, 5.807, 22.487], [1.266, 2.58, 20.327], [6.265, 6.269, 15.841], [6.365, 3.322, 24.248], [3.106, 1.79, 20.123], [8.116, 0.561, 22.481], [4.63, 1.482, 15.396], [6.481, 4.596, 20.602], [1.112, 3.282, 22.297], [2.859, 8.573, 24.241], [6.364, 6.132, 24.3], [8.116, 2.027, 23.875], [6.364, 4.694, 22.777], [8.98, 3.84, 16.63], [4.615, 8.532, 22.29], [2.719, 4.308, 20.592], [4.743, 9.596, 18.479], [6.298, 0.44, 19.032], [7.45, 7.262, 18.145], [8.257, 1.202, 18.976], [10.011, 4.553, 20.66], [8.115, 7.28, 23.873], [9.507, 5.652, 16.953], [9.859, 3.32, 24.251], [4.624, 3.05, 16.532], [1.212, 8.575, 20.163], [1.11, 7.281, 23.874], [10.506, 7.194, 19.246], [9.86, 6.128, 24.302], [9.864, 9.942, 22.775], [9.863, 0.877, 24.302], [1.111, 5.808, 22.486], [4.483, 8.462, 20.187], [0.688, 7.768, 16.312], [5.274, 9.151, 15.207], [8.221, 3.018, 20.221], [2.863, 3.322, 24.252], [1.113, 2.027, 23.879], [2.127, 7.453, 17.109], [6.264, 7.448, 12.394], [9.81, 0.323, 19.259], [3.016, 0.384, 18.28], [6.593, 5.156, 14.587], [2.606, -0.053, 16.438], [7.487, 1.208, 15.995], [6.988, 8.356, 13.448], [6.332, 2.054, 20.337], [8.057, 4.057, 18.484], [7.16, 0.932, 14.297], [6.954, -0.092, 17.081], [7.191, 2.545, 12.179], [8.093, 4.398, 14.931], [9.679, 9.609, 18.13], [2.252, 8.748, 18.367], [6.61, 5.784, 12.912], [0.931, 3.719, 18.707], [6.823, 2.666, 16.574], [3.113, 4.405, 15.969], [1.835, 3.948, 16.978], [5.086, 6.802, 19.424], [6.51, 8.296, 16.432], [4.839, 1.654, 18.303], [1.95, 5.755, 17.812], [3.349, 7.527, 16.084], [0.474, 3.584, 16.062]]}, "run_times": ["melt and quench of 2 cells with the learned potential PET-MAD, 64 runs (171 atoms): 2,370 to 6,006 s each on 4 vCPUs (AMD EPYC, Intel Xeon).", "r²SCAN relaxation, 128 runs (171 atoms): 114 to 1,258 s each on 16 vCPUs (AMD EPYC, Intel Xeon).", "HSE06 single point, 3 runs (171 atoms): 1,173 to 1,382 s each on 16 vCPUs (Intel Xeon)."]}